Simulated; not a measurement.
{"film": "amorphous In–Ga oxide (In:Ga = 1:1)", "defect": "one H in an oxygen vacancy", "method": "Plane-wave PAW DFT in VASP 6.6.1, with the potentials In_d, Ga_d_GW, Zn, O and H, at 450 eV, in a periodic amorphous cell of about 72 metal atoms, made self-consistent at the one k-point (¼, ¼, ¼). Each run begins with a rough one in PBEsol, which in a charged cell gives a BRMIX warning, as it starts from neutral atoms. Every run is a single point at a structure that r²SCAN relaxed in our DFT code, in a cell that a learned potential had quenched. A defect's structure is a minimum from a search about one site. It needn't be the lowest there, nor its charge the stable one. The cell has one defect for about 100 O, and a uniform background cancels any charge. Its O are matched to the perfect film's by the least movement, which also names any vacant site, and a distance from the defect is from the nearest of that site and its H. r²SCAN and LAK are meta-GGAs, and HSE06 is a screened hybrid. A shift is a core electron's binding energy, as XPS sees it, less its element's mean in the perfect cell. An initial-state shift has no hole, and is that of the depth of r²SCAN's 1s level, for the metals too. A shift with the hole comes from the cost in total energy of taking an electron from one atom's O 1s, In 3d, Ga 2p or Zn 2p shell and out of the cell, while the valence electrons relax, without spin, and the atoms and the other core electrons are held. That cost less the 1s level's depth is set against its mean over eight O, or two atoms of that metal, drawn at random from the perfect cell, and the difference is added to the initial-state shift. A defect's cell is aligned with the perfect one on the levels of the half of the atoms that lie furthest from the defect. The atoms described are any hydroxyl's O, the nearest metal to any H on metal and, where electrons are trapped, the nearby metal or pair of metals whose spheres gain most s electrons in r²SCAN. Beside an H, those must also match the metals that hold the electrons in our DFT code. If that leaves no O or no metal, the most changed one is added, which is that within 4 Å whose 1s level the defect moves most, up or down. In, Ga and Zn count as bonded to O within 2.65, 2.35 and 2.5 Å, and to H within 2.45, 2.2 and 2.25, and H to O within 1.3.", "film's_making": "The film is modelled by 8 cubic, periodic and stoichiometric cells of 180 atoms, with no surface and no hydrogen of their own. A learned potential cooled each from a melt, at 10 K/ps from 1,900 to 700 K, at no pressure. r²SCAN relaxed the cells to zero pressure, though a cube keeps a shear stress of about 1 GPa, and aged them: it put a vacancy (neutral, and +2) or a proton at each O, or a hydride beside each metal atom, relaxed, undid that and relaxed again, and kept any form that was over 0.04 eV lower with no O–O or metal–metal bond. A wider search can still find lower ones. A sputtered or ALD film isn't made so, and its structure may differ.", "known_errors": "An initial-state shift can have the wrong sign beside a defect: in our first 450 or so defects, r²SCAN's hole added 0.4 to 1.0 eV at a hydroxyl, and took 0.3 to 1.0 eV from a metal with trapped electrons, 0.2 ± 0.1 from a hydride's metal and 0.1 ± 0.2 from an O beside a vacancy. Beside a charged defect that was alone, with no free carriers, the shifts would be roughly 0.2 eV higher for each positive charge and lower for each negative one, which can be 100% of them, and that isn't added. The few drawn atoms leave the zero of the shifts with a hole unsure by about 0.04 eV, or 8% of a shift of 0.5 eV. In five defects' cells, a cutoff of 600 eV or four k-points moved r²SCAN's shifts by at most 0.01 eV, or 2% of their mean size. Between gases, such shifts were within about 5% of those of PySCF with all electrons, though each metal had only two or three gases. No larger cell was tried, and no second code has repeated a film.", "lab_check": "Against hydroxyls' measured O 1s shifts in eight crystalline hydroxides and oxyhydroxides, r²SCAN's were 14% (0.16 eV) off on average, mostly too small, which passes our bar of 25%. LAK's and HSE06's were 12% off. In amorphous InGaZnO₄, ZnGa₂O₄ and ZnAl₂O₄, seven separations of O 1s from a metal's line, less the same in that metal's own oxide, were 92% (0.23 eV) off in r²SCAN, which misses that bar, though the sources themselves scatter by 0.1 to 0.3 eV. The shifts of metal–metal bonds in GaSe and InSe had the right sign and were 33% too small, but are too few for a test. No shift at a vacancy or a hydride was checked.", "series": "XPS shifts: single H atoms in oxygen vacancies in amorphous In–Ga oxide (In:Ga = 1:1)", "cell": {"name": "cell 5, site 125", "atoms_with_no_defect": "In36 Ga36 O108", "side_Å": 13.21, "film's_density_g/cm³": 6.02}, "charge": "−1", "hydrogen_is": "H on metal", "metals_about_the_vacant_site_in_the_perfect_film": "InGa2", "atoms_within_4_Å_of_the_defect_or_described_below,_by_their_numbers_in_this_cell,_xyz_in_Å": "the vacant site: 1.96 1.74 -2.63; H 179: 0.00 0.00 0.00; Ga 46: 0.51 -0.17 1.45; In 5: 1.48 0.27 -2.57; O 98: 1.38 1.57 -0.92; In 23: 1.67 2.50 -4.46; Ga 48: -0.07 2.39 -0.09; In 29: 2.68 3.19 -0.82; O 145: -1.21 -0.09 2.26; O 116: 4.14 3.18 -2.49; O 177: -1.75 1.88 -0.78; O 85: 4.18 0.25 -3.01; O 75: -1.62 -2.18 0.21; O 77: 1.05 -1.96 1.66; Ga 62: -2.53 -0.71 1.10; O 176: -0.07 2.30 1.77; O 101: 1.66 4.46 -3.62; O 153: 2.51 -1.04 -1.17; O 168: -0.59 0.11 -3.10; Ga 53: -0.02 -3.04 0.62; O 144: 1.73 -0.85 -4.36; O 132: 1.94 0.43 2.43; In 3: 4.24 0.15 -0.83; O 120: -1.01 3.00 -3.41; O 161: 3.68 2.37 -5.42; In 15: 5.08 1.93 -3.84; O 165: 0.58 4.02 -0.59; O 105: 4.02 1.94 0.18; Ga 60: -1.74 1.48 -2.67; In 19: -0.08 4.78 -2.38; O 151: -3.63 -0.65 -0.37; O 169: 0.91 -3.50 -0.89; Ga 63: -1.59 2.01 2.83; Ga 59: -2.94 -2.27 -1.11; In 25: 3.94 5.16 -2.85; In 9: -0.18 -0.44 -5.18; In 17: 3.69 -1.50 -4.16; O 126: -3.17 1.59 1.82", "about_this_form": ["A wider search in r²SCAN has since found a lower form at this site and charge.", "In r²SCAN this form's highest filled level lies over the conduction edge or within 0.3 eV of it, so in a larger cell the band may take its electrons.", "Its H is bonded as at charge +1, and metals nearby trap the two further electrons. Except in Ga-rich films with no In, such forms nearly always lie over their site's form at +1 in HSE06, even with the Fermi level at the conduction edge."], "atoms": [{"line": "O 1s of atom 165", "is": "the most changed O within 4 Å", "neighbours_(and_how_many_O_each_metal_has)": "Ga at 1.83 Å (4 O), In at 2.06 Å (5 O), In at 2.26 Å (5 O)", "from_the_defect_Å": 3.36, "in_the_perfect_film": "Ga at 1.79 Å (4 O), In at 2.08 Å (6 O), In at 2.14 Å (5 O)", "moved_from_there_Å": 0.42, "initial-state_shift_in_r²SCAN_eV": -0.35, "of_which_the_change_from_the_perfect_film_eV": -0.45, "shift_with_the_hole_eV": {"r²SCAN": -0.37, "LAK": -0.37, "HSE06": -0.37}}, {"line": "Ga 2p of atom 46", "is": "the nearest metal to an H on metal", "neighbours": "O at 1.84, 1.88 and 1.90 Å; H at 1.54 Å; nearest metal In at 3.02 Å", "from_the_defect_Å": 1.54, "in_the_perfect_film": "O at 1.83, 1.83, 1.84 and 1.87 Å; nearest metal Ga at 2.92 Å", "moved_from_there_Å": 0.13, "initial-state_shift_in_r²SCAN_eV": -0.09, "of_which_the_change_from_the_perfect_film_eV": 0.03, "shift_with_the_hole_eV": {"r²SCAN": -0.21, "LAK": -0.19, "HSE06": -0.24}}, {"line": "In 3d of atom 23", "is": "a metal with a share of the trapped electrons", "neighbours": "O at 2.14, 2.23 and 2.24 Å; nearest metal In at 2.93 Å", "from_the_defect_Å": 2.0, "in_the_perfect_film": "O at 2.05, 2.08, 2.11 and 2.13 Å; nearest metal Ga at 3.38 Å", "moved_from_there_Å": 0.06, "s_electrons_gained_in_r²SCAN": 0.22, "initial-state_shift_in_r²SCAN_eV": 0.08, "of_which_the_change_from_the_perfect_film_eV": -0.37, "shift_with_the_hole_eV": {"r²SCAN": -0.67, "LAK": -0.65, "HSE06": -0.71}}, {"line": "In 3d of atom 5", "is": "a metal with a share of the trapped electrons", "neighbours": "O at 2.10, 2.13, 2.15 and 2.18 Å; nearest metal In at 2.93 Å", "from_the_defect_Å": 1.54, "in_the_perfect_film": "O at 2.08, 2.08, 2.08, 2.16 and 2.18 Å; nearest metal In at 3.30 Å", "moved_from_there_Å": 0.65, "s_electrons_gained_in_r²SCAN": 0.05, "initial-state_shift_in_r²SCAN_eV": 0.07, "of_which_the_change_from_the_perfect_film_eV": 0.28, "shift_with_the_hole_eV": {"r²SCAN": -0.43, "LAK": -0.47, "HSE06": -0.46}}], "other_atoms_within_4_Å": {"columns": "the atom (and its neighbours), its distance from the defect in Å, its initial-state shift in r²SCAN, and the change in that from the perfect film, in eV", "rows": ["O 98 (In2Ga, was InGa2) 1.81 -0.19 -0.39", "Ga 48 (4 O) 2.39 0.18 0.05", "In 29 (5 O) 2.44 0.03 0.25", "O 145 (Ga4) 2.57 0.44 -0.12", "O 116 (In3) 2.61 -0.24 -0.04", "O 177 (Ga3) 2.69 1.08 0.10", "O 85 (In3) 2.70 0.03 0.30", "O 75 (Ga3) 2.72 0.36 -0.03", "O 77 (InGa2) 2.77 -0.02 -0.04", "Ga 62 (4 O) 2.85 0.44 0.02", "O 176 (InGa2) 2.90 0.47 0.07", "O 101 (In3Ga, was In2Ga) 2.92 -0.23 0.00", "O 153 (In2Ga) 2.96 -0.23 -0.04", "O 168 (In2Ga) 3.06 -0.25 -0.12", "Ga 53 (4 O) 3.10 -0.10 0.01", "O 144 (In3) 3.12 -0.49 -0.05", "O 132 (In2Ga) 3.14 0.14 0.12", "In 3 (5 O) 3.31 0.10 0.05", "O 120 (In2Ga) 3.32 -0.16 -0.12", "O 161 (In2Ga) 3.34 -0.12 -0.37", "In 15 (5 O) 3.35 0.27 0.11", "O 105 (In3) 3.49 -0.28 -0.20", "Ga 60 (4 O) 3.51 0.10 0.01", "In 19 (5 O, was 6 O) 3.68 -0.24 -0.20", "O 151 (InGa2) 3.71 0.28 -0.01", "O 169 (Ga3) 3.72 0.13 0.02", "Ga 63 (5 O) 3.82 0.46 0.03", "Ga 59 (4 O) 3.88 -0.35 0.04", "In 25 (5 O) 3.96 -0.08 0.01", "In 9 (6 O) 3.97 -0.01 -0.03", "In 17 (5 O) 3.98 -0.18 0.12", "O 126 (InGa2) 3.99 0.84 -0.01"]}, "initial-state_shifts_in_r²SCAN_of_the_cell's_107_O": {"mean_change_from_the_perfect_film_of_the_20_within_4_Å_eV": -0.07, "greatest_eV": {"here": 1.08, "at_the_same_sites_in_the_perfect_film": 0.98}, "number_over_+0.8_eV": {"here": 2, "at_the_same_sites_in_the_perfect_film": 2}}, "rough_addition_to_the_shifts_beside_the_defect_if_it_were_alone,_with_no_background_or_free_carriers,_as_a_point_charge_in_the_film's_calculated_static_permittivity_eV": -0.2, "mean_seconds_for_one_hole_on_16_vCPUs,_with_the_last_two_starting_from_r²SCAN's_orbitals": {"the start in PBEsol": 269, "r²SCAN": 420, "LAK": 644, "HSE06": 2905}, "run_times": ["r²SCAN ground state, with core levels and field gradients, in VASP, 2 runs (180 atoms): 792 to 919 s each on 16 vCPUs (AMD EPYC, Intel Xeon).", "single points with a core hole in r²SCAN, then LAK, then HSE06, in VASP, 4 runs (180 atoms): 3,262 to 5,465 s each on 16 vCPUs (AMD EPYC, Intel Xeon).", "LAK ground state, with core levels and field gradients, in VASP (180 atoms): 611 s on 16 vCPUs (AMD EPYC).", "HSE06 ground state, with core levels and field gradients, in VASP (180 atoms): 3,616 s on 16 vCPUs (Intel Xeon)."]}